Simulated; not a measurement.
{"formula": "Ag2MgP2S6", "space_group": "C2/c", "property": "band gap", "method": {"name": "HSE06, without phonons or spin–orbit coupling, but for the values that name the coupling", "program": "dft", "known_error": "In our tests on 80 compounds of Cu or Ag, HSE06 missed the measured gap by 0.35 eV on average, and was usually too narrow."}, "notes": ["HSE06's band edges were sought on its k-mesh, at points where the ground state's bands lie at or near their edges, and where its own levels pointed to a narrower gap. So a place that symmetry doesn't fix is usually taken from those bands, and is only rough.", "Coordinates of k are in the reciprocal axes of the conventional cell."], "caution": "The crystal's structure or ground state is in some doubt; see the notes after the results.", "values": {"band_gap_eV": 3.54, "gap_type": "indirect", "valence_top_at": "near k = (0.63, 0, −0.43)", "conduction_bottom_at": "Γ", "least_direct_gap_eV": 3.69, "least_direct_gap_at": "Γ", "band_gap_with_spin_orbit_eV": 3.52}, "structure": {"cell": {"a": 6.351, "b": 10.988, "c": 13.746, "beta": 98.8}, "sites": [["Ag", "8f", 0.0402, 0.0835, 0.3619], ["Mg", "4e", 0, 0.4183, 0.25], ["P", "8f", 0.0295, 0.2495, 0.8327], ["S", "8f", 0.0663, 0.4149, 0.6234], ["S", "8f", 0.1478, 0.1115, 0.622], ["S", "8f", 0.1526, 0.2775, 0.1253]], "relaxed_in": "r²SCAN", "starting_structure": "a calculated one from the Materials Project"}, "ground_state": {"method": "r²SCAN", "program": "dft", "energy_above_hull_meV_per_atom": 0, "band_gap_eV": 2.91, "magnetic_order": "none"}, "notes_on_the_results": {"notes": ["The gap with spin–orbit coupling is HSE06's, less the 0.02 eV that the coupling takes from the gap in r²SCAN on this structure.", "The remaining notes are on the crystal's structure and ground state.", "The crystal's relaxation moved far from the starting structure."]}, "run_times": {"this_property": ["HSE06 single point with band energies (22 atoms, 30 k-points, bands at 7 k-points): 30 s on 32 vCPUs (AMD EPYC).", "r²SCAN+SOC single point with band energies (22 atoms, 32 k-points, with a search for the band edges over many further k-points): 26 s on 16 vCPUs (AMD EPYC).", "Together these used 23 vCPU-minutes.", "Of these, the runs added for a study of the band edges with spin–orbit coupling (methods run: r²SCAN+SOC) used 6.9 vCPU-minutes.", "A calculation may also rest on runs that weren't added for it."]}}